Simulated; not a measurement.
{"formula": "Nb2Ru3Si2", "space_group": "R3m", "property": "Seebeck coefficient against doping and temperature", "of": {"carriers": "holes"}, "method": {"name": "Boltzmann equation at a constant relaxation time, on HSE06's bands with spin–orbit coupling, as our own script fitted them to its levels and r²SCAN's", "program": "The DFT code and BoltzTraP2 26.3.1", "known_error": "In our tests on 16 doped crystals with gaps under 1 eV in r²SCAN, it missed 66 measured coefficients by 20 μV/K in the median, and nine in ten by under 70."}, "notes": ["BoltzTraP2 interpolated the bands from 266 k-points that symmetry leaves distinct, and misses further points near the edges by about 2 meV.", "In an intermetallic compound of a transition metal, HSE06 can make the gap far too wide.", "Each mass is that of one parabolic band with as many holes and the same conductivity or Seebeck coefficient. Those are of the holes alone, and count the undoped crystal's own among them.", "The values without an axis are for grains of all orientations side by side.", "While one sign of carrier conducts, the coefficient depends on how the relaxation time changes with energy, and not on its length. The second set of values has scattering in proportion to the density of states, which in doped crystals missed measurements by more, nearly always falling short, and sometimes had the wrong sign.", "Doping only moves the Fermi level in the static crystal's bands, which is crude at 10²¹ per cm³. Phonon drag and polarons are left out, and whether the crystal can be so doped or so heated isn't calculated.", "The remaining notes are on the crystal's structure and ground state.", "In an intermetallic compound, boride, carbide or silicide of a transition metal, the gap in r²SCAN can be too wide as well as too narrow."], "caution": "Some of these results are doubtful; see the notes after them.", "structure": {"cell": {"a": 4.24, "c": 20.675}, "sites": [["Nb", "3a", 0, 0, 0], ["Nb", "3a", 0, 0, 0.4889], ["Ru", "3a", 0, 0, 0.1217], ["Ru", "3a", 0, 0, 0.6185], ["Ru", "3a", 0, 0, 0.871], ["Si", "3a", 0, 0, 0.2504], ["Si", "3a", 0, 0, 0.7412]], "relaxed_in": "r²SCAN", "starting_structure": "a calculated one from the Open Quantum Materials Database"}, "values": {"net_doping_per_cm3": [1e+18, 1e+19, 1e+20, 1e+21], "seebeck_coefficient_microvolt_per_K": {"300 K": [541, 345, 165, 67], "600 K": [601, 457, 268, 132], "900 K": [-85, 414, 345, 182]}, "seebeck_coefficient_with_scattering_by_density_of_states_microvolt_per_K": {"300 K": [463, 272, 110, 6], "600 K": [405, 368, 181, 36], "900 K": [-351, 84, 234, 74]}, "seebeck_coefficient_by_axis_microvolt_per_K": {"a": {"300 K": [540, 344, 164, 58], "600 K": [610, 449, 259, 120], "900 K": [5, 435, 334, 172]}, "c": {"300 K": [564, 368, 190, 122], "600 K": [520, 539, 352, 193], "900 K": [-313, 299, 416, 230]}}, "conductivity_over_relaxation_time_1e18_per_ohm_m_s": {"300 K": [0.04, 0.4, 4.0, 32], "600 K": [0.039, 0.37, 3.6, 31], "900 K": [0.23, 0.37, 3.1, 27]}, "conductivity_over_relaxation_time_by_axis_1e18_per_ohm_m_s": {"a": {"300 K": [0.057, 0.57, 5.7, 42], "600 K": [0.052, 0.5, 4.9, 39], "900 K": [0.25, 0.46, 4.0, 34]}, "c": {"300 K": [0.007, 0.071, 0.76, 13], "600 K": [0.011, 0.098, 1.0, 15], "900 K": [0.2, 0.17, 1.3, 15]}}, "undoped_seebeck_coefficient_microvolt_per_K": {"600 K": -249, "900 K": -183}, "undoped_seebeck_coefficient_with_scattering_by_density_of_states_microvolt_per_K": {"600 K": -506, "900 K": -373}, "undoped_seebeck_coefficient_by_axis_microvolt_per_K": {"a": {"600 K": -119, "900 K": -101}, "c": {"600 K": -561, "900 K": -363}}, "undoped_conductivity_over_relaxation_time_1e18_per_ohm_m_s": {"600 K": 0.015, "900 K": 0.25}, "undoped_conductivity_over_relaxation_time_by_axis_1e18_per_ohm_m_s": {"a": {"600 K": 0.016, "900 K": 0.26}, "c": {"600 K": 0.014, "900 K": 0.23}}, "undoped_carriers_of_each_sign_per_cm3": {"600 K": 1.2e+17, "900 K": 2.2e+18}, "fermi_level_below_the_valence_band_top_eV": {"300 K": [-0.09, -0.03, 0.05, 0.21], "600 K": [-0.25, -0.13, 0.0, 0.18], "900 K": [-0.36, -0.26, -0.08, 0.14]}, "conductivity_mass_in_electron_masses": {"300 K": [0.7, 0.7, 0.7, 0.88], "600 K": [0.77, 0.77, 0.78, 0.92], "900 K": [0.9, 0.9, 0.91, 1.0]}, "seebeck_mass_in_electron_masses": {"300 K": [1.4, 1.5, 1.5, 2.3], "600 K": [1.8, 1.8, 1.8, 2.6], "900 K": [2.2, 2.2, 2.3, 2.7]}, "highest_power_factor_over_relaxation_time_1e10_W_per_m_K2_s": {"300 K": 14, "600 K": 53, "900 K": 91}, "doping_at_that_power_factor_per_cm3": {"300 K": 1e+21, "600 K": 1e+21, "900 K": 1e+21}, "seebeck_coefficient_at_that_power_factor_microvolt_per_K": {"300 K": 67, "600 K": 132, "900 K": 182}, "with_a_coefficient_of_at_least_100_microvolt_per_K": {"highest_power_factor_over_relaxation_time_1e10_W_per_m_K2_s": {"300 K": 11}, "doping_at_that_power_factor_per_cm3": {"300 K": 2e+20}, "seebeck_coefficient_at_that_power_factor_microvolt_per_K": {"300 K": 129}}, "gap_of_these_bands_eV": 0.65}, "ground_state": {"method": "r²SCAN", "program": "dft", "energy_above_hull_meV_per_atom": 45, "magnetic_order": "none"}, "notes_on_the_results": {"notes": ["The bands are r²SCAN's, corrected by a fit to HSE06's own levels at 46 k-points. Near the edges the fit misses a point that is left out of it by about 8 meV, on average.", "The bands have a gap of 0.65 eV, against a gap of 0.21 eV in r²SCAN with spin–orbit coupling.", "Within 0.3 eV of their top, the valence bands have maxima at Γ (one valley), at Γ (one valley, 0.04 eV lower), at Γ (one valley, 0.14 eV lower), at a point near k = (0.2, 0.4, 1) (6 valleys, in one spin–orbit branch, 0.24 eV lower) and further off at other points. Here k is in the reciprocal axes of the conventional cell. Valleys with a barrier of under 15 meV between them count as one. Where the coupling parts the spins, a valley that is named for a point may lie beside it.", "The undoped crystal's own electrons and holes change the coefficient by 10 μV/K or more up to 10¹⁸ per cm³ at 600 K and up to 10¹⁹ at 900 K, and the second set's often at heavier doping and lower temperature too. Those values, of which some even have their sign reversed, hang on the gap, and on giving electrons and holes the same relaxation time.", "The undoped values hang on the gap, and the coefficient above all on the assumption that electrons and holes have the same relaxation time. At 300 K the gap is too wide for the sums to give them.", "The highest power factor is sought among the dopings of 10¹⁷ to 10²¹ per cm³ that give the coefficient the carriers' own sign, and leave the Fermi level within 0.5 eV of the gap. At 300, 600 and 900 K it is still rising at one of those limits. At 300 K its coefficient is under 100 μV/K in size, so the carriers' own conduction of heat would leave a poor thermoelectric."]}, "run_times": {"this_property": ["r²SCAN+SOC single point with band energies, 3 runs (7 atoms, 196 k-points): from 10 s (bands at 48 k-points) to 12 s (bands at 132 k-points) on 16 vCPUs (AMD EPYC), summing to 33 s.", "r²SCAN+SOC single point with band energies, 3 runs (7 atoms, 196 k-points): from 12 s (bands at 6 k-points) to 25 s (bands at 8 k-points) on 4 vCPUs (Intel Xeon), summing to 51 s.", "Gaussian-process model of a hybrid's correction to the bands, 3 runs: 1 to 2 s each on 4 vCPUs (AMD EPYC), summing to 5 s.", "HSE06+SOC single point with band energies, 2 runs (7 atoms, 49 k-points, light settings): 65 s (bands at 21 k-points) and 65 s (bands at 17 k-points) on 16 vCPUs (AMD EPYC).", "BoltzTraP2, band interpolation and Boltzmann transport (7 atoms, 12 bands, 266 irreducible k-points): 6 s on 4 vCPUs (AMD EPYC).", "BoltzTraP2, band interpolation and search for valleys (7 atoms, 12 bands, 266 irreducible k-points): 5 s on 4 vCPUs (AMD EPYC).", "Together these used 48 vCPU-minutes."]}}